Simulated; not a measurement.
{"formula": "CsK2Ga9", "space_group": "I-4m2", "property": "electric field gradients and quadrupole couplings", "method": {"name": "r²SCAN", "program": "dft", "known_error": "In our tests on 74 crystals, 83 quadrupole couplings of various elements lay typically 10% from the measured ones, and within 25% four times in five, though small ones can be far off."}, "notes": ["The gradients are for atoms at rest. Vzz is the tensor's principal value of largest size. A coupling is the size of eQVzz/h, for the isotope's tabulated quadrupole moment Q (Stone, IAEA, INDC(NDS)-0833, 2021). A site's number counts its element's sites in the structure's order."], "caution": "Some of these results are doubtful; see the notes after them.", "values": {"sites": {"Cs": {"Vzz_1e21_V_per_m2": -7.0, "asymmetry": 0.0, "isotope": "133Cs", "quadrupole_coupling_size_MHz": 0.581, "highest_NQR_line_MHz": 0.124}, "K": {"Vzz_1e21_V_per_m2": -1.63, "asymmetry": 0.28, "isotope": "39K", "quadrupole_coupling_size_MHz": 2.38, "highest_NQR_line_MHz": 1.21}, "Ga1": {"Vzz_1e21_V_per_m2": -1.35, "asymmetry": 0.0, "Vzz_axis": "along c", "isotope": "69Ga", "quadrupole_coupling_size_MHz": 5.57, "highest_NQR_line_MHz": 2.79}, "Ga2": {"Vzz_1e21_V_per_m2": 4.84, "asymmetry": 0.86, "Vzz_axis": "at right angles to c", "isotope": "69Ga", "quadrupole_coupling_size_MHz": 20.0, "highest_NQR_line_MHz": 11.2}, "Ga3": {"Vzz_1e21_V_per_m2": 9.82, "asymmetry": 0.5, "Vzz_axis": "at right angles to c", "isotope": "69Ga", "quadrupole_coupling_size_MHz": 40.6, "highest_NQR_line_MHz": 21.1}}}, "structure": {"cell": {"a": 6.239, "c": 15.131}, "sites": [["Cs", "2a", 0, 0, 0], ["K", "4f", 0, 0.5, 0.1271], ["Ga", "2b", 0, 0, 0.5], ["Ga", "8i", 0.2064, 0, 0.2239], ["Ga", "8i", 0.3047, 0, 0.39]], "relaxed_in": "r²SCAN", "starting_structure": "a calculated one from the Open Quantum Materials Database"}, "ground_state": {"method": "r²SCAN", "program": "dft", "energy_above_hull_meV_per_atom": 10, "magnetic_order": "none"}, "notes_on_the_results": {"notes": ["By Löwdin's projections, Ga1's p orbital along the axis of Vzz holds 0.80 electrons, and the two across it 0.80 each on average; Ga2's p orbital along the axis of Vzz holds 0.66 electrons, and the two across it 0.72 each on average; Ga3's p orbital along the axis of Vzz holds 0.59 electrons, and the two across it 0.76 each on average. These counts move charge from anions to cations, so they compare only between sites with like neighbours, and to about 0.03 electron. In our tests an imbalance of under 0.2 electron followed the gradient poorly.", "Where the asymmetry is near 1, Vzz's sign and axis say little.", "The remaining notes are on the crystal's structure and ground state.", "In r²SCAN, a gap as narrow as this crystal's is often half the real one, or less."]}, "run_times": {"this_property": ["r²SCAN single point with electric field gradients (12 atoms, 147 k-points): 9 s on 4 vCPUs (AMD EPYC).", "r²SCAN single point (12 atoms, 147 k-points): 37 s on 4 vCPUs (Intel Xeon).", "Together these used 3.1 vCPU-minutes."]}}